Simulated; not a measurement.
{"formula": "ZrNbCu", "space_group": "P4/nmm", "property": "electric field gradients and quadrupole couplings", "method": {"name": "r²SCAN", "program": "dft", "known_error": "In our tests on 74 crystals, 83 quadrupole couplings of various elements lay typically 10% from the measured ones, and within 25% four times in five, though small ones can be far off."}, "notes": ["The gradients are for atoms at rest. Vzz is the tensor's principal value of largest size. A coupling is the size of eQVzz/h, for the isotope's tabulated quadrupole moment Q (Stone, IAEA, INDC(NDS)-0833, 2021)."], "caution": "Some of these results are doubtful; see the notes after them.", "structure": {"origin_choice": 2, "cell": {"a": 3.348, "c": 9.367}, "sites": [["Zr", "2c", 0.25, 0.25, 0.227], ["Nb", "2c", 0.25, 0.25, 0.5797], ["Cu", "2c", 0.25, 0.25, 0.9341]], "relaxed_in": "r²SCAN", "starting_structure": "a calculated one from the Alexandria database"}, "values": {"sites": {"Zr": {"Vzz_1e21_V_per_m2": 1.33, "asymmetry": 0.0, "isotope": "91Zr", "quadrupole_coupling_size_MHz": 5.66, "highest_NQR_line_MHz": 1.7}, "Nb": {"Vzz_1e21_V_per_m2": 5.65, "asymmetry": 0.0, "isotope": "93Nb", "quadrupole_coupling_size_MHz": 43.7, "highest_NQR_line_MHz": 7.29}, "Cu": {"Vzz_1e21_V_per_m2": 0.42, "asymmetry": 0.0, "Vzz_axis": "along c (towards a neighbouring Zr)", "isotope": "63Cu", "quadrupole_coupling_size_MHz": 2.25, "highest_NQR_line_MHz": 1.13}}}, "ground_state": {"method": "r²SCAN", "program": "dft", "energy_above_hull_meV_per_atom": 34, "magnetic_order": "none"}, "notes_on_the_results": {"notes": ["By Löwdin's projections, Cu's d orbitals hold 9.69 electrons, and dxy + dx²−y² − (dxz + dyz)/2 − dz² is +0.03, with z along the axis of Vzz. These counts move charge from anions to cations, so they compare only between sites with like neighbours, and to about 0.03 electron. A positive imbalance makes Vzz more positive, but uneven p orbitals, which aren't counted, often outweigh it.", "At Zr and Nb, a coarser mesh of k-points may change the gradient by up to a quarter, or by 0.04 × 10²¹ V/m² where it is small."]}, "run_times": {"this_property": ["r²SCAN single point with electric field gradients (6 atoms, 3,888 k-points): 15 s on 16 vCPUs (AMD EPYC).", "r²SCAN single point with electric field gradients (6 atoms, 1,800 k-points): 20 s on 4 vCPUs (AMD EPYC).", "r²SCAN single point (6 atoms, 864 k-points): 16 s on 4 vCPUs (AMD EPYC).", "Together these used 6.4 vCPU-minutes."]}}